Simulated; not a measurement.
{"formula": "Mn2AuN", "space_group": "P6_3/mmc", "property": "plasma frequency and Fermi velocity", "method": {"name": "r²SCAN", "program": "The DFT code and BoltzTraP2 26.3.1", "known_error": "In our tests on 28 metals, its plasma frequencies missed the measured ones by 13% in the median and were mostly too high, most of all in the magnets Fe and FeSn, at 1.7 and 2.6 times the measured."}, "notes": ["BoltzTraP2 interpolated the bands from 450 irreducible k-points. The sums over the Fermi surface are at 300 K, without spin–orbit coupling, averaged over magnetic domains. The plasma frequency is Drude's, unscreened. All electrons are taken to have one mean free path λ, which isn't calculated. Correlations that make electrons heavier are left out.", "These are the figures of the magnetic order that is given, and can change much with that order.", "The remaining notes are on the crystal's structure and ground state.", "r²SCAN can give a metal moments that are too large, or that the real one lacks, and can choose the wrong order.", "r²SCAN's large moments on Mn made several metals' volumes over 5% too large in our tests."], "caution": "The crystal's structure or ground state is in some doubt; see the notes after the results.", "values": {"plasma_frequency_eV": 3.81, "rms_fermi_velocity_1e5_m_per_s": 4.41, "resistivity_times_mean_free_path_1e-16_ohm_m2": 16.4, "lowest_plasma_frequency_eV": 2.53, "highest_plasma_frequency_eV": 4.32, "resistivity_times_mean_free_path_along_best_axis_1e-16_ohm_m2": 12.9, "resistivity_times_mean_free_path_along_worst_axis_1e-16_ohm_m2": 36.8}, "structure": {"cell": {"a": 2.984, "c": 13.402}, "sites": [["Mn", "4f", "1/3", "2/3", 0.5855], ["Au", "2c", "1/3", "2/3", 0.25], ["N", "2a", 0, 0, 0]], "relaxed_in": "r²SCAN", "starting_structure": "a calculated one from the Open Quantum Materials Database"}, "ground_state": {"method": "r²SCAN", "program": "dft", "energy_above_hull_meV_per_atom": 18, "magnetic_order": "antiferromagnetic"}, "notes_on_the_results": {"notes": ["The plasma frequency is 4.32 eV in the ab plane and 2.53 along c, with a root mean square of 3.81. On their own k-mesh, these sums have 0.37 states per eV and atom at the Fermi level.", "The resistivity times λ is 12.9 × 10⁻¹⁶ Ω m² in the ab plane and 36.8 along c, with a harmonic mean of 16.4.", "The remaining notes are on the crystal's structure and ground state.", "In its magnetic order, a distortion strains the crystal by up to 0.6% and shifts atoms by up to 0.07 Å, which is averaged out in the structure that is given."]}, "run_times": {"this_property": ["r²SCAN single point with band energies, 5 runs (16 atoms, 600 k-points, spin-polarised): from 25 s (bands at 192 k-points) to 90 s (bands at 450 k-points) on 16 vCPUs, summing to 3.9 min.", "BoltzTraP2, band interpolation and Boltzmann transport, 3 runs (16 atoms, 12 bands): from 7 s (192 irreducible k-points) to 9 s (450 irreducible k-points) on 4 vCPUs (AMD EPYC), summing to 24 s.", "Together these used 63 vCPU-minutes."]}}